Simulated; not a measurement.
{"property": "segregation of a dopant, solute or vacancy to a planar fault", "host": "Ag", "host_structure": "fcc", "fault": "intrinsic stacking fault on (1 1 1)", "guest": "Cr on a site of Ag", "series": ["Guests on sites of Ag at the intrinsic stacking fault on (1 1 1) in fcc Ag"], "definition": "A segregation energy is that of the cell with the guest at a site, less that with it at the reference, 13.0 Å from the fault's middle. A negative one means that the fault binds the guest.", "method": "r²SCAN, with plane waves and PAW, in a fixed periodic cell of 132 sites, in which the faults lie 26 Å apart and the guest 10.1 Å from its images. The learned potential PET-MAD, which knows no charge, relaxed 15 starts, with the guest or its neighbours pushed off each site. r²SCAN relaxed every atom, from each ideal site, keeping each start's symmetry. The plane waves faded out smoothly about a cutoff of 480 eV, with Gaussian smearing of 0.2 eV, and energies are taken to zero width. It was relaxed on 4×4×1 k-points, and its energy is on 6×6×2. The DFT code's search for lower electronic states ran on each final structure, on the coarser mesh, and included magnetic ones. PBEsol and RPBE repeated the main sites as single points on r²SCAN's structures, at 390 and 390 eV. The structures were scaled by 0.988 for PBEsol and 1.026 for RPBE, which brings the pure host to that functional's own volume. There is no spin–orbit coupling, and no vibration or temperature. Neighbours are listed out to 3.54 Å, or to 1.22 times the nearest one's distance if that is more.", "known_errors": "No segregation energy has been checked directly. The changes that they imply in an intrinsic fault's energy missed their check against four measured alloys of Cu and Ag, with 5 to 10% of solute: all fell, as measured, but the median error was 75% (8 mJ/m²), and the three of Cu fell too far. Wider or longer cells, or denser k-meshes, moved the energies of ten substitutional solutes in nonmagnetic elemental metals by 0.005 eV (5%) on average, and at most by 0.02. Larger cells weren't tried in compounds. A search with three times the starts and no symmetry changed one of 13 cases drawn at random, none of them an interstitial, by over 0.01 eV. That was Ni in TiN, by 0.06, which can leave its site in several directions. A metal's expansion is an estimate, corrected by the finer mesh's stress and a guessed stiffness, and can differ by 0.05 Å from its relaxed structure's.", "segregation_energy_on_the_site_nearest_the_fault's_middle_eV": {"r2SCAN": 0.007, "PBEsol": 0.012, "RPBE": 0.006}, "agreement": "A method is within 0.01 of zero, so the sign is unsure. They span 0.006, or 72% of their mean size.", "lowest_site_near_the_fault": {"height_ang": -5.93, "segregation_energy_eV": {"r2SCAN": 0.001, "PBEsol": 0.001, "RPBE": 0.001}}, "sites": [{"height_ang": -1.19, "segregation_energy_eV": {"r2SCAN": 0.007, "PBEsol": 0.012, "RPBE": 0.006}, "r2SCAN": {"without_the_guest": {"stacking": "hexagonal", "neighbours_ang": "9 Ag at 2.904, 3 Ag at 2.910", "bader_charge_e": 0.0}, "neighbours_ang": "9 Ag at 2.896, 3 Ag at 2.903", "move_off_the_site_ang": 0.0, "bader_charge_e": 0.74, "moment_muB": 4.04, "segregation_on_the_coarser_mesh_eV": 0.012}}, {"height_ang": -3.56, "segregation_energy_eV": {"r2SCAN": 0.002, "PBEsol": 0.003, "RPBE": 0.002}, "r2SCAN": {"without_the_guest": {"stacking": "cubic", "neighbours_ang": "12 Ag at 2.904", "bader_charge_e": 0.0}, "neighbours_ang": "12 Ag at 2.896", "move_off_the_site_ang": 0.0, "bader_charge_e": 0.74, "moment_muB": 4.04, "segregation_on_the_coarser_mesh_eV": 0.003}}, {"height_ang": -5.93, "segregation_energy_eV": {"r2SCAN": 0.001, "PBEsol": 0.001, "RPBE": 0.001}, "r2SCAN": {"without_the_guest": {"stacking": "cubic", "neighbours_ang": "12 Ag at 2.903", "bader_charge_e": 0.0}, "neighbours_ang": "12 Ag at 2.896", "move_off_the_site_ang": 0.0, "bader_charge_e": 0.74, "moment_muB": 4.04, "segregation_on_the_coarser_mesh_eV": 0.001}}, {"height_ang": -10.67, "segregation_energy_eV": {"r2SCAN": 0.0}, "r2SCAN": {"without_the_guest": {"stacking": "cubic", "neighbours_ang": "12 Ag at 2.903", "bader_charge_e": 0.0}, "neighbours_ang": "12 Ag at 2.896", "move_off_the_site_ang": 0.0, "bader_charge_e": 0.74, "moment_muB": 4.04, "segregation_on_the_coarser_mesh_eV": 0.0}}, {"height_ang": 13.04, "role": "the reference", "stands_at_eV": 0.0, "r2SCAN": {"without_the_guest": {"stacking": "cubic", "neighbours_ang": "12 Ag at 2.903", "bader_charge_e": 0.0}, "neighbours_ang": "12 Ag at 2.896", "move_off_the_site_ang": 0.0, "bader_charge_e": 0.74, "moment_muB": 4.04}}], "change_in_the_fault's_energy_for_each_percent_of_those_sites_mJ_per_m2": {"about": "It's an estimate for dilute guests spread at random, with no segregation. One part sums the energies on the 6 atomic planes of Ag nearest the fault, and is uncertain by about 0.7, from the reference alone. The other is from the fault's own stress, as each per cent changes the lattice by −0.011%, taken as alike along all axes.", "r2SCAN": 0.4, "its_parts": {"from_the_sites": 0.5, "from_the_lattice": 0.0}}, "relaxation_volume_at_the_reference_from_the_cell's_pressure_r2SCAN_ang3": -0.6, "clean_fault_r2SCAN": {"energy_mJ_per_m2": 18.7, "expansion_along_the_normal_ang": 0.02, "volume_for_each_site_ang3": 17.3}, "perfect_crystal_r2SCAN": {"space_group": "Fm-3m (225)", "unstrained_cell_to_which_the_indices_refer": {"a_ang": 4.105, "b_ang": 4.105, "c_ang": 4.105, "alpha": 90.0, "beta": 90.0, "gamma": 90.0}, "bulk_modulus_at_fixed_shape_and_sites_GPa": 103}, "structures_r2SCAN": {"about": "The atoms are those nearest the guest, in Å from it, with z along the fault's normal.", "cell_ang": [[8.708, -5.028, 0.0], [0.0, 10.055, 0.0], [0.0, 0.0, 26.087]], "at_a_height_of_-1.19_ang": ["Cr 0.000 0.000 0.000", "Ag 1.450 2.506 0.000", "Ag 2.895 0.003 0.000", "Ag -1.445 -2.509 0.000", "Ag 1.445 -2.509 0.000", "Ag -2.895 0.003 0.000", "Ag -1.450 2.506 0.000", "Ag 1.448 0.836 -2.369", "Ag 0.000 -1.672 -2.369", "Ag -1.448 0.836 -2.369", "Ag 1.448 0.836 2.373", "Ag 0.000 -1.672 2.373", "Ag -1.448 0.836 2.373", "Ag -2.899 -1.674 -2.371", "Ag 2.899 -1.674 -2.371", "Ag 0.000 3.347 -2.371", "Ag -2.899 -1.674 2.376", "Ag 2.899 -1.674 2.376", "Ag 0.000 3.347 2.376", "Ag 0.000 0.000 4.750", "Ag -4.352 -2.512 0.000", "Ag 0.000 5.025 0.000", "Ag 4.352 -2.512 0.000", "Ag -1.451 -0.838 -4.744", "Ag 0.000 1.676 -4.744", "Ag 1.451 -0.838 -4.744", "Ag 1.450 -4.192 -2.374", "Ag -2.905 3.352 -2.374", "Ag 1.451 -4.192 2.378", "Ag -2.905 3.352 2.378"], "at_the_reference": ["Cr 0.000 0.000 0.000", "Ag 1.447 2.507 0.000", "Ag 2.895 0.000 0.000", "Ag -1.447 -2.507 0.000", "Ag 1.447 -2.507 0.000", "Ag -2.895 0.000 0.000", "Ag -1.447 2.507 0.000", "Ag 1.448 0.836 -2.364", "Ag -1.448 -0.836 2.364", "Ag 1.448 -0.836 2.364", "Ag 0.000 -1.672 -2.364", "Ag 0.000 1.672 2.364", "Ag -1.448 0.836 -2.364", "Ag 2.900 1.675 2.368", "Ag -2.900 -1.675 -2.368", "Ag 0.000 -3.349 2.368", "Ag 2.900 -1.675 -2.368", "Ag -2.900 1.675 2.368", "Ag 0.000 3.349 -2.368", "Ag 1.451 0.838 4.739", "Ag -1.451 -0.838 -4.739", "Ag 0.000 -1.676 4.739", "Ag 1.451 -0.838 -4.739", "Ag -1.451 0.838 4.739", "Ag 0.000 1.676 -4.739", "Ag 0.000 -5.028 0.000", "Ag 2.904 -3.352 2.369", "Ag 1.451 -4.191 -2.369", "Ag 4.354 -2.514 0.000", "Ag -1.451 4.191 2.369"]}, "run_times": ["r²SCAN relaxation of the perfect crystal, in the DFT code (1 atoms): 11 s on 8 vCPUs (AMD EPYC).", "r²SCAN relaxation of a fault, with single points of it and of the perfect crystal, in the DFT code (11 atoms): 228 s on 16 vCPUs (AMD EPYC).", "a search of a guest's sites and forms on the learned potential PET-MAD (132 atoms): 56 s on 16 vCPUs (Intel Xeon).", "r²SCAN runs of the wide cell without a guest, in the DFT code, 2 runs (132 atoms): 93 to 190 s each on 16 vCPUs (AMD EPYC, Intel Xeon 6975P-C).", "r²SCAN relaxation and single point of a guest at one site, in the DFT code, 5 runs (132 atoms): 834 to 1,434 s each on 16 vCPUs (AMD EPYC 9755, Intel Xeon, Intel Xeon 6975P-C).", "PBEsol search for the perfect crystal's volume, in the DFT code (1 atoms): 5 s on 8 vCPUs (AMD EPYC).", "PBEsol single points on r²SCAN's structures, in the DFT code, 4 runs (132 atoms): 298 to 620 s each on 16 vCPUs (Intel Xeon).", "RPBE search for the perfect crystal's volume, in the DFT code (1 atoms): 6 s on 8 vCPUs (AMD EPYC).", "RPBE single points on r²SCAN's structures, in the DFT code, 4 runs (132 atoms): 459 to 922 s each on 16 vCPUs (AMD EPYC, Intel Xeon, Intel Xeon 6975P-C)."]}